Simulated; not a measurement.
{"formula": "La6CoGa3", "space_group": "P2_1/c", "property": "relaxed structure and formation energy", "method": {"name": "r²SCAN", "program": "dft", "known_error": "On alloys and other crystals with few anions or none in our tests, it missed measured formation enthalpies by 0.05 eV per atom and volumes by 1.5% on average. Its competing phases and elements may have used any of our builds. Put on one zero, their energies agreed within 0.13 meV per atom in nine of ten, but about one magnetic run in fifty ended in another state."}, "notes": ["DFT took every step of the relaxation. No distortion of lower symmetry was looked for, except any that an order of spins or orbitals brings, so the crystal may be unstable against one.", "The hull is built from a list of measured and predicted phases of these elements, in the same method. Most of those were relaxed by a learned potential and then loosely by DFT, which in a few left the potential's cell as it was.", "In our tests the cohesive energies of 22 transition metals missed by 0.4 eV per atom on average, and a compound carries its elements' errors in proportion.", "The states at the Fermi level are averaged over about 0.1 eV.", "A label such as La1 counts that element's sites, in the structure's order.", "The formation energy is relative to double hcp La, ferromagnetic fcc Co (lower in r²SCAN than its usual form) and α-Ga.", "Our list of phases has no other structure of this formula, so none was compared.", "r²SCAN puts the magnetic metals Cr, Fe and Co too low in energy beside many of their compounds, so one that has been made can seem unstable, most of all where that element is among its competing phases. In our tests, the formation energies of CoSb, Co₂P, Zr₂Co, HfCo₂, FeGe, FeSi and Cr₃Si lay about 0.1 to 0.2 eV per atom above measured ones, but those of Pt's alloys with Cr or Fe (CrPt₃, FePt, FePt₃ and Fe₃Pt) lay about as far below."], "values": {"formation_energy_eV_per_atom": -0.36, "energy_above_hull_meV_per_atom": 100, "cohesive_energy_eV_per_atom": 4.04, "band_gap_eV": 0.0, "states_at_fermi_level_per_eV_per_atom": 0.97, "unenhanced_sommerfeld_coefficient_mJ_per_K2_per_mol_of_atoms": 2.3, "density_g_per_cm3": 6.55, "volume_Å3_per_atom": 27.94, "magnetic_order": "none", "dimensions_of_bonding": 3, "is_polar": false, "nearest_neighbours_Å": {"La–Co": 2.53, "La–Ga": 2.98}, "neighbours": {"La1": "1 Co at 3.06 Å, 6 Ga (3 at 3.19 to 3.28 and 3 at 3.78 to 3.89 Å) and 6 La at 3.29 to 4.02 Å", "La2": "1 Co at 2.53 Å, 4 Ga at 2.98 to 3.14 Å and 6 La at 3.59 to 4.02 Å", "La3": "2 Co at 3.10 and 3.23 Å, 6 La at 3.23 to 3.95 Å and 5 Ga at 3.23 to 3.91 Å", "Co": "8 La (2 at 2.53 and 6 at 3.06 to 3.23 Å, the nearest two 180° apart)", "Ga1": "8 La at 2.98 to 3.24 Å", "Ga2": "11 La at 3.12 to 3.91 Å"}, "lowest_mixture_of_other_formulas": [{"formula": "La5Ga3", "space_group": "P4/ncc", "share_of_atoms": 0.8, "formation_energy_eV_per_atom": -0.557, "structure_is_from": "the Materials Project"}, {"formula": "LaCo", "space_group": "P6_3/mmc", "share_of_atoms": 0.2, "formation_energy_eV_per_atom": -0.07, "structure_is_from": "our own calculations"}], "energy_above_that_mixture_meV_per_atom": 100}, "structure": {"cell": {"a": 5.449, "b": 9.3, "c": 12.3, "beta": 116.31}, "sites": [["La", "4e", 0.0405, 0.176, 0.5461], ["La", "4e", 0.2353, 0.5015, 0.7295], ["La", "4e", 0.4278, 0.1593, 0.9423], ["Co", "2a", 0, 0, 0], ["Ga", "2d", 0.5, 0, 0.5], ["Ga", "4e", 0.2467, 0.6646, 0.2516]], "relaxed_in": "r²SCAN", "before_relaxation": {"source": "a calculated one from the Alexandria database", "space_group": "P2_1/c", "cell": {"a": 5.458, "b": 9.271, "c": 12.363, "beta": 116.17}, "sites": [["La", "4e", 0.0393, 0.1776, 0.5473], ["La", "4e", 0.2432, 0.5027, 0.7323], ["La", "4e", 0.4217, 0.1582, 0.9416], ["Co", "2a", 0, 0, 0], ["Ga", "2d", 0.5, 0, 0.5], ["Ga", "4e", 0.2408, 0.6625, 0.2507]]}}, "notes_on_the_results": {"notes": ["No lower state came from starting with parallel or opposed spins."]}, "run_times": {"relaxation_and_ground_state": ["The learned potential PET-OMat, first guess at the structure, which DFT may not use (20 atoms): 8 s on 4 vCPUs (AMD EPYC).", "r²SCAN single point, 2 runs (20 atoms, 20 k-points, spin-polarised): 1.7 to 2.8 min each on 4 vCPUs (Intel Xeon).", "r²SCAN single point, 36 runs (20 atoms, 90 k-points, light settings): from 16 s to 2.7 min (spin-polarised) on 16 vCPUs (Intel Xeon), summing to 53 min.", "r²SCAN relaxation, 5 runs (20 atoms): from 25 s (36 k-points, 5 steps) to 1.9 min (72 k-points, 10 steps) on 16 vCPUs (Intel Xeon), summing to 5.8 min.", "r²SCAN single point with band energies (20 atoms, 90 k-points, bands at 133 k-points): 85 s on 16 vCPUs (Intel Xeon).", "Together these used 16 vCPU-hours."]}}